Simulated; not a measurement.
{"formula": "Sc2V2O7", "space_group": "C2/m", "property": "orbital make-up of the electronic states", "method": {"name": "r²SCAN+U (U = 1 eV on V), with Löwdin's projections of the states", "program": "our DFT code", "known_error": "In our tests on eleven compounds of Cr to Ni, VASP's U, which acts on other orbitals than our DFT code's, gave the d states 1 to 9 points more of the valence edge, in one made the lowest empty state another band's, and moved the d states' centre up by up to 0.4 eV and the anion's p down by up to 0.6 in the five where those were compared, while another choice of orbitals often changes a share by 10 to 60% of itself."}, "notes": ["Our DFT code projects the states on free atoms' orbitals, made orthogonal by Löwdin's method, and our own script averages over energy, so counts and shares are approximate.", "A shell's centre is the mean energy of the middle 80% of its filled states, over all its element's atoms, and its marks are the means around their 10% and 90% points. Its count includes its share of the bonds, so a formally empty shell has one too.", "What a shell has below the lowest energy that is counted, as in the 2s bands of N, O and F, is left out, so its count can be short.", "Energies are from the valence-band top, and states are counted down to −12 eV. A shell may have gaps between its marks, so its centre is a mean and needn't be a level. Weight in a distant band can pull a mark far out, and the centre too.", "The U lowers the filled states of the shell that it acts on and raises the empty ones, so these figures depend on its size.", "The shares of the highest filled and the lowest empty state are means over any states that are degenerate with them. Those within 0.3 eV can differ, since a flatter band nearby can outweigh that state.", "The rest of the states lies in shells that aren't named, such as most elements' outer s, or in no orbital, as between the atoms. Most metals' empty p shells aren't projected on, so their neighbours' counts and shares take in part of that weight.", "The d shell of Sc is wide enough to take in part of the neighbours' states, so its weight in the filled states can be too high.", "The remaining notes are on the crystal's structure and ground state.", "r²SCAN+U can choose the wrong magnetic order, or give one to a crystal that really has none.", "A U can give moments to a compound with one d electron that really has none, as it does the metal SrVO₃, and VO₂, whose ions really pair."], "caution": "The crystal's structure or ground state is in some doubt; see the notes after the results.", "structure": {"cell": {"a": 6.251, "b": 8.918, "c": 5.099, "beta": 99.93}, "sites": [["Sc", "4g", 0, 0.3134, 0], ["V", "4i", 0.2525, 0, 0.3956], ["O", "2c", 0, 0, 0.5], ["O", "4i", 0.4285, 0, 0.7293], ["O", "8j", 0.2264, 0.1702, 0.2018]], "relaxed_in": "r²SCAN+U (U = 1 eV on V)", "starting_structure": "a calculated one from the Materials Project"}, "values": {"filled_shells": {"Sc 3d": {"electrons_per_atom": 1.1, "centre_eV": -4.9, "lower_mark_eV": -6.1, "upper_mark_eV": -3.3}, "V 3d": {"electrons_per_atom": 3.0, "centre_eV": -4.12, "lower_mark_eV": -6.3, "upper_mark_eV": -0.2}, "O 2p": {"electrons_per_atom": 4.9, "centre_eV": -4.52, "lower_mark_eV": -6.1, "upper_mark_eV": -3.0}}, "shares_within_0.3_eV_of_the_valence_band_top_percent": {"V 3d": 78, "O 2p": 18, "Sc 3d": 3, "the rest": 2}, "shares_within_0.3_eV_of_the_conduction_band_bottom_percent": {"V 3d": 65, "O 2p": 25, "Sc 3d": 6, "the rest": 4}, "shares_of_the_highest_filled_state_percent": {"V 3d": 75, "O 2p": 21, "Sc 3d": 2, "the rest": 1}, "shares_of_the_lowest_empty_state_percent": {"V 3d": 67, "O 2p": 18, "Sc 3d": 11, "the rest": 4}, "other_spins_edge_below_the_valence_band_top_eV": 2.62, "other_spins_edge_above_the_conduction_band_bottom_eV": 1.23, "top_and_bottom_have_opposite_spins": false}, "ground_state": {"method": "r²SCAN+U", "program": "our DFT code", "energy_above_hull_meV_per_atom": 18, "magnetic_order": "ferromagnetic", "kind_of_order_is_decided_in_this_method": false}, "notes_on_the_results": {"notes": ["The remaining notes are on the crystal's structure and ground state.", "Learned potentials relaxed some other structures of this formula and put them higher, and DFT didn't calculate them, so one may still be lower.", "The magnetic order is undecided, since the lowest states are too close to rank with confidence."]}, "run_times": {"this_property": ["Our DFT code, r²SCAN+U single point with density of states (11 atoms, 6×6×6 k-mesh, 11×11×11 k-mesh for the density of states, spin-polarised): 26 s on 16 vCPUs (AMD EPYC)."]}}